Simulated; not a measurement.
{"formula": "BaSr2PtO6", "space_group": "P2_1/c", "property": "orbital make-up of the electronic states", "method": {"name": "r²SCAN, with Löwdin's projections of the states", "program": "our DFT code", "known_error": "In our tests on 61 crystals, our DFT code and VASP agreed within 0.05 eV on a centre and 1 point on a share nine times in ten, but another choice of orbitals often changes a share by 10 to 60% of itself, and typically moves a centre by 0.1 eV, or by 0.3 for an early metal's d and 0.7 for a metal's p."}, "notes": ["Our DFT code projects the states on free atoms' orbitals, made orthogonal by Löwdin's method, and our own script averages over energy, so counts and shares are approximate.", "A shell's centre is the mean energy of the middle 80% of its filled states, over all its element's atoms, and its marks are the means around their 10% and 90% points. Its count includes its share of the bonds, so a formally empty shell has one too.", "What a shell has below the lowest energy that is counted, as in the 2s bands of N, O and F, is left out, so its count can be short.", "Energies are from the Fermi level, and states are counted down to −12 eV, or −17 for Ba 5p. A shell may have gaps between its marks, so its centre is a mean and needn't be a level. Weight in a distant band can pull a mark far out, and the centre too.", "Densities of states are of both spins, and are converged to about 5%, except beside narrow peaks and in dips. Those at the Fermi level are averaged over about 0.1 eV, so beside a steep edge they take in its tail.", "The rest of the states lies in shells that aren't named, such as most elements' outer s, or in no orbital, as between the atoms. Most metals' empty p shells aren't projected on, so their neighbours' counts and shares take in part of that weight.", "The empty d shells of Ba and Sr are projected on for the shares, and not for the counts.", "The d shells of Ba and Sr are wide enough to take in part of the neighbours' states, so their weight at the Fermi level can be too high.", "These states are calculated without spin–orbit coupling, which would split Ba 5p and Pt 5d.", "The remaining notes are on the crystal's structure and ground state.", "Without a U, r²SCAN can turn an insulating oxide or halide with moments into a metal.", "The magnetic orders were compared without spin–orbit coupling, which is strong on Pt, and can change which is lowest.", "r²SCAN can give a metal moments that are too large, or that the real one lacks, and can choose the wrong order."], "caution": "The crystal's structure or ground state is in some doubt; see the notes after the results.", "values": {"filled_shells": {"Ba 5p": {"electrons_per_atom": 5.8, "centre_eV": -11.17, "lower_mark_eV": -11.3, "upper_mark_eV": -9.3}, "Pt 5d": {"electrons_per_atom": 7.0, "centre_eV": -5.14, "lower_mark_eV": -6.2, "upper_mark_eV": -0.6}, "O 2p": {"electrons_per_atom": 5.1, "centre_eV": -2.33, "lower_mark_eV": -5.6, "upper_mark_eV": -0.8}}, "states_at_the_fermi_level_per_eV_per_atom": 0.46, "mean_states_per_eV_per_atom_in_ranges_from_the_fermi_level": {"−1.5 to 0 eV": 0.79, "−0.3 to 0 eV": 0.3, "0 to 0.3 eV": 0.62, "0 to 1.5 eV": 0.13}, "shares_at_the_fermi_level_percent": {"O 2p": 56, "Pt 5d": 35, "Sr 4d": 4, "Ba 5d": 2, "the rest": 4}, "states_at_the_fermi_level_per_eV_per_atom_of_its_element": {"Ba 5d": 0.096, "Sr 4d": 0.084, "Pt 5d": 1.6, "O 2p": 0.43}}, "structure": {"cell": {"a": 5.852, "b": 6.317, "c": 10.254, "beta": 124.08}, "sites": [["Ba", "2a", 0, 0, 0], ["Sr", "4e", 0.2206, 0.0502, 0.7352], ["Pt", "2d", 0.5, 0, 0.5], ["O", "4e", 0.1855, 0.1632, 0.4631], ["O", "4e", 0.2622, 0.7488, 0.414], ["O", "4e", 0.4046, 0.0779, 0.2895]], "relaxed_in": "r²SCAN", "starting_structure": "a calculated one from the Alexandria database"}, "ground_state": {"method": "r²SCAN", "program": "our DFT code", "energy_above_hull_meV_per_atom": 110, "magnetic_order": "ferromagnetic"}, "notes_on_the_results": {"notes": ["Within 1.5 eV of the Fermi level the density of states, per eV and atom and averaged over about 0.1 eV, is highest (1.49) at −1.45 eV. It stays above half of that from −2.23 to −0.98 eV, which reaches beyond those 1.5 eV. Within 1.5 eV of the Fermi level it is lowest (0.000) at the upper end of that range.", "The remaining notes are on the crystal's structure and ground state.", "Spin–orbit coupling takes the ground state's density of states at the Fermi level from 0.46 to 0.23 per eV per atom.", "By the formula's charges, its Pt has four 5d electrons, and in an octahedron spin–orbit coupling usually leaves such an ion with no moment (J = 0). So the real crystal may well have no moments on Pt, and no order of them. In our tests K₂OsBr₆ and Ba₂YIrO₆ kept their moments even with the coupling, though both are really non-magnetic (Warzanowski et al., doi:10.1103/PhysRevB.108.125120, 2023; and Hammerath et al., arXiv:1707.06027, 2017)."]}, "run_times": {"this_property": ["Our DFT code, r²SCAN single point with density of states, 2 runs (20 atoms, 180 k-points, 968-point k-mesh for the density of states, spin-polarised): 2.5 to 2.7 min each on 16 vCPUs (AMD EPYC).", "Of these, the runs added for the analysis of the shells (methods run: r²SCAN) used 41 vCPU-minutes.", "Of these, the runs added for the analysis of the Fermi level (methods run: r²SCAN) used 43 vCPU-minutes.", "A calculation may also rest on runs that weren't added for it."]}}